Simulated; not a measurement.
{"material": "amorphous Hf₀.₈Al₀.₂O₁.₉ on monolayer MoTe₂", "family": "amorphous insulators on monolayer channels", "design": {"channel": "MoTe2", "host": "Hf", "guest": "Al", "share": 0.2, "nitrogen": 0}, "what": "one cell of amorphous Hf₀.₈Al₀.₂O₁.₉", "formula": "Al8Hf32O76", "method": "Quenched from the melt with the learned potential PET-MAD, which also gave the vibrations, and relaxed with its cell in r²SCAN (our DFT code). The gap with vibrations is from one snapshot, so its difference from the gap at rest is noisy. A gap is at Γ. It passes over one filled level for every 20 anions, and up to as many empty ones that are spread over fewer than ten atoms. The optical permittivity is from r²SCAN in VASP.", "check_against_measurements": {"summary": "This method failed its check, against 20 barriers for holes by photoemission on MoS₂ and WS₂ of one or more layers. A change of insulator was 1.31 eV off (root mean square), where 0.5 was allowed and predicting no change gives 1.28. The values were 1.0 eV off, and the worst, one each of TiO₂ and ZnO, 2.5 eV. Three changes of channel on silica were 0.95 eV off, against 0.57. Six conduction edges by internal photoemission were from 0.4 eV too low to 1.4 eV too high. These figures are from before hydrogen was tethered to the anions in the melt. The channel's gap, which the barrier for electrons subtracts, is unchecked, as are the density, the permittivity and the bonds.", "properties": {}}, "caveats": ["By our own rule, a cell is partly crystallised if its cations' strongest Bragg peak is over half a perfect crystal's. Glassy ones have 0.15 to 0.4 of it, and some lie between.", "The hybrid's gaps of these glasses can miss those of real films by about 2 eV either way. Silica's is 9.9 eV against a measured 8.9 (Afanas'ev and Stesmans, 2000)."], "quench_ps": 13.8, "partly_crystallised": false, "density_g_cm3": 7.901, "optical_permittivity_zz": 3.851, "gap_ev": {"r2scan": 4.499, "hse06": 5.578, "dielectric_dependent_pbe0": 6.429, "dielectric_dependent_pbe0_with_vibrations": 6.259}, "cations": {"Al": {"anions_around": 4.5, "median_bond_angstrom": 1.789}, "Hf": {"anions_around": 6.281, "median_bond_angstrom": 2.099}}, "largest_force_left_ev_angstrom": 0.024, "structure_from_learned_potential": {"lattice_angstrom": [[11.47, 0.0, 0.0], [0.0, 11.47, 0.0], [0.0, 0.0, 11.47]], "sites_fractional": [["O", 0.2892, 0.624, 0.2348], ["O", 0.5153, 0.3453, 0.5425], ["O", 0.3064, 0.5273, 0.4312], ["O", 0.6963, 0.218, 0.5974], ["Hf", 0.4839, 0.9144, 0.4589], ["O", 0.2959, 0.237, 0.6405], ["O", 0.2315, 0.4608, 0.6869], ["Hf", 0.0032, 0.4035, 0.1648], ["Hf", 0.2566, 0.707, 0.3943], ["Hf", 0.1394, 0.6131, 0.6996], ["O", 0.7586, 0.145, 0.363], ["Al", 0.1085, 0.8515, 0.0215], ["Hf", 0.1255, 0.2603, 0.3577], ["O", 0.1311, 0.851, 0.424], ["Hf", 0.0156, 0.9742, 0.5094], ["O", 0.1247, 0.6473, 0.5233], ["Hf", 0.6658, 0.753, 0.3009], ["Hf", 0.8447, 0.0196, 0.9943], ["Hf", 0.6102, 0.3414, 0.7023], ["Hf", 0.7146, 0.7005, 0.8864], ["O", 0.9945, 0.6977, 0.2938], ["O", 0.3523, 0.3878, 0.1053], ["O", 0.0365, 0.1404, 0.982], ["O", 0.2487, 0.7439, 0.7351], ["Hf", 0.9663, 0.7073, 0.4623], ["Hf", 0.2812, 0.071, 0.5852], ["O", 0.3185, 0.2859, 0.3564], ["O", 0.859, 0.3127, 0.1051], ["O", 0.5306, 0.7148, 0.2061], ["O", 0.8595, 0.0311, 0.5702], ["O", 0.7827, 0.5356, 0.8727], ["Al", 0.0579, 0.2891, 0.9372], ["O", 0.7228, 0.3485, 0.3146], ["O", 0.5093, 0.1332, 0.4092], ["O", 0.9524, 0.3947, 0.9062], ["O", 0.2811, 0.1179, 0.0015], ["Hf", 0.7756, 0.3557, 0.9401], ["Hf", 0.9085, 0.731, 0.1474], ["O", 0.4119, 0.7505, 0.464], ["O", 0.2837, 0.0439, 0.7727], ["O", 0.4954, 0.2052, 0.1704], ["O", 0.7478, 0.7334, 0.7218], ["O", 0.9718, 0.9925, 0.3394], ["O", 0.6888, 0.0028, 0.7056], ["O", 0.3768, 0.3642, 0.8868], ["Hf", 0.5632, 0.6337, 0.5579], ["O", 0.6045, 0.3567, 0.8789], ["O", 0.955, 0.8994, 0.0535], ["O", 0.9888, 0.1931, 0.6943], ["O", 0.3655, 0.606, 0.0167], ["O", 0.145, 0.1044, 0.4522], ["O", 0.6505, 0.4129, 0.0829], ["Hf", 0.9776, 0.5866, 0.9337], ["Hf", 0.079, 0.0652, 0.8028], ["O", 0.7884, 0.1806, 0.9003], ["O", 0.4964, 0.439, 0.2821], ["Hf", 0.1089, 0.327, 0.6661], ["O", 0.7079, 0.9252, 0.9527], ["O", 0.4483, 0.9955, 0.6116], ["O", 0.7873, 0.343, 0.743], ["O", 0.1438, 0.5518, 0.8765], ["Al", 0.5402, 0.0305, 0.7299], ["Hf", 0.8181, 0.145, 0.7179], ["O", 0.1279, 0.0001, 0.6442], ["Al", 0.5593, 0.8928, 0.9628], ["O", 0.1438, 0.4176, 0.2696], ["O", 0.4689, 0.9328, 0.0773], ["O", 0.8162, 0.0912, 0.1591], ["O", 0.3239, 0.9841, 0.4372], ["O", 0.1397, 0.1544, 0.2201], ["O", 0.2753, 0.8167, 0.9957], ["O", 0.1607, 0.247, 0.8287], ["O", 0.5073, 0.1828, 0.7436], ["O", 0.9576, 0.2897, 0.3024], ["Hf", 0.6528, 0.4885, 0.2441], ["Hf", 0.3447, 0.4115, 0.554], ["Hf", 0.8419, 0.5278, 0.6881], ["Hf", 0.8024, 0.9837, 0.3092], ["O", 0.1507, 0.9534, 0.1303], ["O", 0.9348, 0.545, 0.1063], ["Al", 0.1517, 0.0981, 0.0812], ["Hf", 0.3538, 0.1945, 0.8423], ["O", 0.4824, 0.1622, 0.9639], ["Al", 0.4133, 0.1776, 0.2989], ["O", 0.913, 0.0157, 0.8172], ["Hf", 0.2986, 0.8706, 0.8366], ["O", 0.6267, 0.6044, 0.4013], ["O", 0.3434, 0.0622, 0.2291], ["O", 0.9966, 0.4508, 0.6612], ["Al", 0.822, 0.2331, 0.2406], ["Hf", 0.38, 0.7456, 0.1267], ["O", 0.5631, 0.7396, 0.9516], ["Hf", 0.3241, 0.4542, 0.2687], ["O", 0.9524, 0.8286, 0.5932], ["O", 0.1269, 0.9172, 0.8803], ["O", 0.8577, 0.5962, 0.5303], ["O", 0.0645, 0.7061, 0.0406], ["O", 0.6043, 0.8112, 0.5597], ["O", 0.8044, 0.8265, 0.4293], ["O", 0.6156, 0.9235, 0.3449], ["Hf", 0.2738, 0.4776, 0.9696], ["O", 0.4776, 0.9334, 0.8354], ["O", 0.1287, 0.3722, 0.0434], ["O", 0.8535, 0.7166, 0.9761], ["Hf", 0.7722, 0.8696, 0.6085], ["Hf", 0.5026, 0.3241, 0.0345], ["Al", 0.4163, 0.0787, 0.0887], ["O", 0.6606, 0.5121, 0.6506], ["O", 0.7806, 0.8488, 0.1974], ["O", 0.4322, 0.5471, 0.6207], ["Hf", 0.6329, 0.2453, 0.4394], ["O", 0.1548, 0.3462, 0.5054], ["O", 0.9711, 0.6412, 0.7633], ["O", 0.294, 0.8307, 0.2646], ["O", 0.7602, 0.6294, 0.2136], ["Hf", 0.1973, 0.9781, 0.3006]]}, "structure_after_r2scan": {"lattice_angstrom": [[11.408, -0.315, 0.511], [-0.315, 11.313, 0.12], [0.511, 0.12, 11.667]], "sites_fractional": [["O", 0.2524, 0.6544, 0.2618], ["O", 0.5414, 0.3489, 0.5468], ["O", 0.3118, 0.5349, 0.4236], ["O", 0.7043, 0.2148, 0.6107], ["Hf", 0.5101, 0.8827, 0.4928], ["O", 0.3001, 0.2628, 0.587], ["O", 0.2452, 0.4625, 0.6555], ["Hf", 0.9904, 0.3806, 0.1434], ["Hf", 0.2738, 0.7355, 0.4105], ["Hf", 0.1497, 0.6048, 0.6955], ["O", 0.7447, 0.1188, 0.38], ["Al", 0.1018, 0.8494, 0.0117], ["Hf", 0.1115, 0.2602, 0.3396], ["O", 0.1189, 0.86, 0.4184], ["Hf", 0.0324, 0.0031, 0.5121], ["O", 0.13, 0.6628, 0.5283], ["Hf", 0.6182, 0.7406, 0.2812], ["Hf", 0.837, 0.0111, 0.0025], ["Hf", 0.6224, 0.3395, 0.7083], ["Hf", 0.713, 0.6973, 0.9027], ["O", 0.9617, 0.7108, 0.3065], ["O", 0.34, 0.372, 0.1045], ["O", 0.0288, 0.1301, 0.971], ["O", 0.2667, 0.7397, 0.7232], ["Hf", 0.9755, 0.7307, 0.4708], ["Hf", 0.3163, 0.0861, 0.5515], ["O", 0.2933, 0.3094, 0.3324], ["O", 0.8279, 0.3024, 0.1151], ["O", 0.5067, 0.7295, 0.1699], ["O", 0.8866, 0.0592, 0.5963], ["O", 0.7932, 0.5312, 0.8793], ["Al", 0.0508, 0.2795, 0.9032], ["O", 0.687, 0.3148, 0.3259], ["O", 0.4487, 0.1553, 0.4144], ["O", 0.9518, 0.394, 0.9307], ["O", 0.2738, 0.1028, 0.9895], ["Hf", 0.7699, 0.3503, 0.9522], ["Hf", 0.893, 0.7167, 0.155], ["O", 0.4569, 0.7403, 0.4098], ["O", 0.3063, 0.0433, 0.7412], ["O", 0.4994, 0.2109, 0.1667], ["O", 0.7662, 0.7434, 0.7461], ["O", 0.9844, 0.0207, 0.3484], ["O", 0.6969, 0.0097, 0.7292], ["O", 0.3815, 0.3674, 0.8829], ["Hf", 0.64, 0.6267, 0.5609], ["O", 0.6105, 0.3527, 0.8817], ["O", 0.9487, 0.8966, 0.0499], ["O", 0.9915, 0.2232, 0.7632], ["O", 0.3199, 0.5858, 0.0738], ["O", 0.1955, 0.0921, 0.4211], ["O", 0.6458, 0.4145, 0.0796], ["Hf", 0.9785, 0.5862, 0.9399], ["Hf", 0.0764, 0.0572, 0.7986], ["O", 0.7829, 0.1716, 0.9158], ["O", 0.4834, 0.4699, 0.2605], ["Hf", 0.1263, 0.3094, 0.6455], ["O", 0.7029, 0.8997, 0.964], ["O", 0.5172, 0.044, 0.5769], ["O", 0.7997, 0.3406, 0.7509], ["O", 0.1525, 0.5454, 0.8742], ["Al", 0.5504, 0.0435, 0.723], ["Hf", 0.8225, 0.1556, 0.7343], ["O", 0.1331, 0.0768, 0.6318], ["Al", 0.5493, 0.8825, 0.9494], ["O", 0.1262, 0.4197, 0.2484], ["O", 0.4543, 0.9325, 0.0623], ["O", 0.8125, 0.076, 0.1698], ["O", 0.3331, 0.9094, 0.5113], ["O", 0.1221, 0.1563, 0.2034], ["O", 0.2709, 0.8095, 0.9801], ["O", 0.1833, 0.2413, 0.8138], ["O", 0.5062, 0.1895, 0.7454], ["O", 0.939, 0.2822, 0.2897], ["Hf", 0.6491, 0.4667, 0.2457], ["Hf", 0.3821, 0.4393, 0.5382], ["Hf", 0.864, 0.5217, 0.7036], ["Hf", 0.8116, 0.9681, 0.3233], ["O", 0.1426, 0.9488, 0.1187], ["O", 0.9291, 0.5335, 0.118], ["Al", 0.1366, 0.0994, 0.0688], ["Hf", 0.3525, 0.1908, 0.8459], ["O", 0.477, 0.1658, 0.9634], ["Al", 0.3917, 0.2004, 0.2855], ["O", 0.9076, 0.0051, 0.8183], ["Hf", 0.303, 0.8701, 0.8202], ["O", 0.6477, 0.5965, 0.394], ["O", 0.327, 0.0783, 0.2187], ["O", 0.022, 0.4514, 0.6639], ["Al", 0.7994, 0.2172, 0.251], ["Hf", 0.3491, 0.76, 0.1277], ["O", 0.545, 0.7288, 0.9298], ["Hf", 0.3052, 0.4837, 0.2484], ["O", 0.9771, 0.8542, 0.611], ["O", 0.1291, 0.9101, 0.8674], ["O", 0.8508, 0.6162, 0.5542], ["O", 0.0593, 0.7023, 0.0446], ["O", 0.6233, 0.8037, 0.5891], ["O", 0.8314, 0.8562, 0.4661], ["O", 0.6235, 0.9098, 0.3592], ["Hf", 0.2647, 0.4619, 0.9722], ["O", 0.4808, 0.9342, 0.823], ["O", 0.1276, 0.3422, 0.0219], ["O", 0.8535, 0.7084, 0.9848], ["Hf", 0.7988, 0.8864, 0.6416], ["Hf", 0.4964, 0.3281, 0.0331], ["Al", 0.4096, 0.0779, 0.0829], ["O", 0.6813, 0.5092, 0.6786], ["O", 0.7746, 0.835, 0.2182], ["O", 0.4775, 0.5686, 0.6005], ["Hf", 0.6127, 0.2054, 0.4668], ["O", 0.0586, 0.2649, 0.5052], ["O", 0.9857, 0.6408, 0.7701], ["O", 0.3007, 0.8581, 0.2707], ["O", 0.7258, 0.6238, 0.1863], ["Hf", 0.1774, 0.9801, 0.282]]}, "run_times": ["r²SCAN and HSE06 on the channel in our DFT code, 2 runs (3 to 12 atoms): 17 to 235 s each on 16 vCPUs (AMD EPYC, Intel Xeon).", "melt, quench and vibrations of the glass with PET-MAD, 6 runs (116 atoms): 1,861 to 2,797 s each on 4 vCPUs (AMD EPYC).", "r²SCAN relaxation of the glass in our DFT code, 6 runs (116 atoms): 190 to 754 s each on 16 vCPUs (AMD EPYC, Intel Xeon).", "levels of the glass in our DFT code, once with HSE06 and twice with dielectric-dependent PBE0, 6 runs (116 atoms): 586 to 992 s each on 16 vCPUs (AMD EPYC, Intel Xeon).", "melt and quench of the film with PET-MAD, 16 runs (157 atoms): 2,080 to 4,168 s each on 4 vCPUs (AMD EPYC).", "relaxation of the sheet on the film with PET-MAD and D3, 16 runs (193 atoms): 593 to 836 s each on 4 vCPUs (AMD EPYC).", "r²SCAN+rVV10 relaxation of the stack in our DFT code, 16 runs (193 atoms): 154 to 281 s each on 16 vCPUs (AMD EPYC, Intel Xeon)."]}